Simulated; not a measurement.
{"material": "amorphous SiO₂/largely crystalline HfO₂ with an oxide layer of 75% W and 25% Sr", "family": "dipole layers between amorphous silica and largely crystalline hafnia", "design": {"dopant": "W", "codopant": "Sr", "share": 25}, "added_cations_1e14_per_cm2": {"Sr": 1.81, "W": 5.44}, "method": "Learned potentials made this structure. NEP89 quenched the two films, and PET-MAD relaxed them, and then, with every mass set to 25 u, melted the middle of the stack at 5000 K, held it at 3200 K for 4.5 ps, cooled it to 1400 K in 9 ps and then to 100 K, and relaxed it. r²SCAN at 500 eV (PAW, Γ point, dipole correction) then relaxed it for up to 12 steps, towards 0.12 eV/Å. Atoms tagged 0 stayed where the potentials put them, and those tagged 2 moved as one body. The undoped stacks' and crystalline oxides' values were calculated beforehand in the DFT code, with the same PAW files. A threshold shift is the vacuum step of a blank, which is the same stack with a layer of HfO₂, less this stack's.", "check_against_measurements": "This method missed its check: for six elements, differences between mean shifts were 0.32 V off, where 0.25 was allowed and predicting no change gives 0.44. That supports a large change's direction, and not its size. The other quantities are unchecked. Measured with Sr alone, in other stacks: the most negative of five caps of unknown dose (Kirsch et al., Applied Physics Letters, 2008), whose shifts were 0.25 to 0.6 V in size (Sivasubramani et al., VLSI Symposium 2007). No measured shift was compared for W.", "limits": "There is no silicon channel, gate metal or fixed charge, and the layer was put at the interface by hand. The potentials have no explicit long-range electrostatics. PET-MAD's energies favour large dipoles more than r²SCAN's do, so it probably exaggerates differences between layers. The slab's free faces can set its gap. The melt's height is fixed by an assumed volume for each oxide, which the added thickness mostly repeats.", "note": "This is one small glass. Its step scatters from glass to glass by 0.6 to 1.2 V, depending on the layer, so only the mean of many is a prediction. A state's shares are as the DFT code divides it among the atoms, and another division would give other shares.", "zero_of_the_shifts": "The blank only adds HfO₂ to HfO₂, which should shift nothing, yet its vacuum step lies 0.26 ± 0.05 V from that of the stack with no layer, for an unknown cause. So the zero of these shifts is unsure by about that much, and those from the blank were mostly more negative than the measured ones.", "threshold_shift_of_all_cells_V": {"mean": -0.501, "standard_error": 0.077, "cells": 128, "mean_from_the_stack_with_no_layer": -0.236}, "r2SCAN": {"vacuum_step_hafnia_less_silica_eV": -1.345, "slab_gap_eV": 2.736, "highest_filled_state_shares": {"O": 0.92, "Si": 0.0, "Hf": 0.07, "W": 0.0, "Sr": 0.0}, "lowest_empty_state_shares": {"O": 0.38, "Si": 0.0, "Hf": 0.06, "W": 0.56, "Sr": 0.0}, "threshold_shift_V": -0.248, "largest_force_left_eV_per_angstrom": 0.114, "dopants": {"Sr": {"effective_coordination_number": 5.92, "oxygen_bond_angstrom": 2.635, "share_of_its_oxygens_on_Si": 0.25, "share_of_its_oxygens_on_Hf": 0.58}, "W": {"effective_coordination_number": 4.48, "oxygen_bond_angstrom": 1.835, "share_of_its_oxygens_on_Si": 0.07, "share_of_its_oxygens_on_Hf": 0.68}}, "Si_O_Si_bridges": 46, "oxygens_on_one_Si": 4, "O_O_bonds": 0}, "structure_from_the_learned_potentials": {"cell_angstrom": [10.5, 10.5, 30.0], "elements": "O O O Si O O Si O O Si Si Si O O Si Si O Si O Si O Si Si Si O O Si O Si O O O Si Si O O Si O O Si O O Si O O O O O O O O O O Si O Si Si O O Si O O O O O O O O Si O O O O O O O Hf Hf Hf Hf Hf Hf O Hf O Hf O O O O Hf O Hf O O O Hf O O Hf O O O O O O Hf Hf O O O O Hf Hf O O O O O O O O O O Hf O O O O O Hf Hf Hf Hf O Hf O Hf O O O O O Hf O O W Sr O O O O Sr O O O W O W O W O O W O O O W O O O O", "tags": "1001000010000011101111011111001000101000010000101111001100011000011101012112222121111112122211222211221111112121212121112122212122112222121212211111111111111111111111111111", "positions_angstrom": [[1.676, 0.024, 12.985], [1.394, 6.51, 7.278], [8.62, 4.161, 5.021], [0.941, 5.923, 10.442], [8.257, 10.079, 8.56], [5.277, 7.773, 5.493], [3.845, 8.242, 6.061], [9.301, 0.424, 6.459], [4.821, 8.239, 10.036], [4.896, 7.31, 8.771], [1.675, 0.043, 8.646], [8.517, 4.153, 8.149], [9.757, 8.275, 7.192], [2.667, 0.768, 7.609], [7.961, 10.22, 10.165], [7.179, 2.482, 10.884], [5.829, 2.312, 11.807], [6.628, 7.547, 6.347], [4.39, 5.888, 9.374], [2.633, 0.31, 11.715], [4.095, 2.107, 9.787], [6.724, 8.431, 13.781], [4.367, 3.67, 6.064], [5.258, 9.14, 11.261], [8.828, 9.051, 10.841], [10.316, 5.029, 11.18], [8.698, 5.112, 11.009], [6.73, 7.0, 14.638], [2.022, 5.938, 5.896], [6.277, 7.185, 7.913], [6.389, 10.082, 10.622], [3.202, 4.806, 5.929], [3.911, 0.792, 6.599], [8.727, 9.536, 7.11], [6.54, 2.686, 9.374], [3.847, 7.892, 7.665], [9.065, 7.94, 12.026], [3.892, 2.138, 5.641], [4.679, 3.568, 7.653], [0.535, 7.675, 7.999], [0.061, 2.708, 6.19], [7.968, 3.752, 11.54], [7.195, 4.681, 5.691], [7.486, 8.92, 6.279], [1.434, 8.998, 8.243], [0.747, 5.16, 5.179], [0.083, 7.652, 12.309], [3.81, 9.864, 5.818], [0.24, 7.018, 9.468], [8.214, 1.228, 10.766], [5.767, 8.231, 12.496], [3.226, 1.786, 12.146], [7.202, 4.192, 7.229], [10.064, 4.243, 5.84], [8.24, 6.531, 11.647], [3.268, 5.309, 10.375], [5.148, 2.332, 8.581], [7.341, 6.294, 5.63], [0.371, 0.977, 8.445], [4.318, 2.642, 11.309], [2.039, 0.158, 10.228], [2.702, 7.331, 5.306], [9.688, 4.899, 7.292], [8.979, 2.593, 8.266], [5.714, 4.137, 5.213], [1.907, 4.838, 9.604], [3.98, 4.222, 11.333], [8.311, 5.062, 9.441], [9.943, 1.676, 7.314], [9.543, 6.446, 15.4], [5.21, 1.019, 7.595], [3.909, 9.809, 11.826], [9.939, 0.82, 24.979], [6.169, 3.024, 16.918], [2.32, 6.561, 17.737], [1.19, 3.214, 22.963], [2.942, 4.631, 23.444], [1.19, 1.968, 24.551], [8.196, 7.213, 24.554], [10.192, 5.513, 19.457], [6.442, 4.632, 23.444], [8.163, 3.016, 20.888], [1.409, 9.63, 19.183], [4.15, 2.585, 17.485], [7.456, 5.316, 17.014], [3.055, 0.316, 19.404], [4.451, 4.088, 18.991], [8.201, 8.462, 22.972], [0.1, 4.906, 17.381], [1.192, 5.741, 23.164], [9.943, 9.877, 23.457], [1.193, 8.463, 22.971], [0.865, 2.619, 20.828], [6.746, 7.305, 20.835], [9.946, 8.509, 24.934], [2.941, 8.511, 24.927], [8.191, 1.966, 24.549], [2.939, 3.263, 24.919], [4.807, 9.651, 19.477], [0.779, 2.87, 17.508], [9.94, 3.262, 24.924], [4.69, 0.493, 23.16], [9.893, 9.411, 21.374], [2.633, 1.591, 20.907], [6.314, 0.065, 17.365], [1.226, 4.118, 19.401], [4.89, 8.289, 20.914], [2.965, 5.375, 19.474], [4.693, 5.745, 23.156], [9.06, 2.861, 16.62], [6.439, 3.262, 24.915], [6.579, 9.706, 21.349], [2.939, 9.879, 23.453], [6.464, 0.392, 19.526], [2.946, 6.068, 24.972], [6.42, 4.281, 21.306], [8.193, 0.489, 23.165], [9.922, 4.391, 21.25], [4.07, 6.844, 20.032], [2.954, 9.333, 21.276], [2.941, 0.823, 24.975], [2.35, 6.409, 11.282], [1.189, 0.491, 23.166], [4.688, 3.219, 22.961], [6.441, 9.88, 23.453], [3.156, 4.392, 21.282], [6.443, 6.069, 24.972], [4.84, 1.669, 19.277], [8.197, 3.213, 22.963], [8.194, 5.742, 23.16], [1.143, 8.482, 20.809], [4.831, 3.124, 20.845], [4.69, 1.968, 24.545], [4.694, 7.215, 24.551], [9.942, 6.067, 24.977], [9.943, 4.628, 23.449], [2.736, 4.077, 16.915], [1.193, 7.214, 24.555], [6.524, 1.764, 21.07], [6.444, 8.511, 24.924], [1.326, 6.592, 20.257], [4.692, 8.467, 22.968], [6.439, 0.822, 24.973], [2.307, 1.138, 14.663], [2.421, 2.018, 18.357], [3.607, 10.117, 14.941], [8.176, 8.435, 20.896], [10.071, 9.953, 17.602], [8.254, 8.599, 13.311], [8.117, 9.46, 19.39], [10.464, 1.9, 18.936], [8.411, 4.374, 19.167], [1.997, 7.939, 13.547], [7.693, 2.03, 18.868], [8.029, 8.249, 16.842], [4.097, 4.977, 14.181], [7.931, 6.742, 16.009], [10.203, 7.239, 18.093], [0.86, 6.696, 16.75], [3.8, 0.408, 17.3], [5.003, 9.833, 16.278], [0.958, 8.296, 15.949], [3.745, 2.446, 15.398], [2.788, 4.233, 15.001], [1.755, 3.149, 14.009], [9.669, 1.79, 21.329], [4.766, 8.235, 16.815], [7.76, 3.419, 17.635], [0.975, 1.314, 16.093], [1.657, 5.744, 15.179], [9.283, 7.078, 20.52], [6.209, 9.591, 14.761]]}, "structure_after_r2SCAN": {"cell_angstrom": [10.5, 10.5, 30.0], "elements": "O O O Si O O Si O O Si Si Si O O Si Si O Si O Si O Si Si Si O O Si O Si O O O Si Si O O Si O O Si O O Si O O O O O O O O O O Si O Si Si O O Si O O O O O O O O Si O O O O O O O Hf Hf Hf Hf Hf Hf O Hf O Hf O O O O Hf O Hf O O O Hf O O Hf O O O O O O Hf Hf O O O O Hf Hf O O O O O O O O O O Hf O O O O O Hf Hf Hf Hf O Hf O Hf O O O O O Hf O O W Sr O O O O Sr O O O W O W O W O O W O O O W O O O O", "tags": "1001000010000011101111011111001000101000010000101111001100011000011101012112222121111112122211222211221111112121212121112122212122112222121212211111111111111111111111111111", "positions_angstrom": [[1.682, -0.164, 12.932], [1.394, 6.51, 7.278], [8.62, 4.161, 5.021], [0.919, 5.946, 10.47], [8.257, 10.079, 8.56], [5.277, 7.773, 5.493], [3.845, 8.242, 6.061], [9.301, 0.424, 6.459], [4.771, 8.282, 9.995], [4.896, 7.31, 8.771], [1.675, 0.043, 8.646], [8.517, 4.153, 8.149], [9.757, 8.275, 7.192], [2.667, 0.768, 7.609], [7.981, 10.212, 10.169], [7.154, 2.463, 10.889], [5.796, 2.287, 11.796], [6.628, 7.547, 6.347], [4.39, 5.897, 9.387], [2.649, 0.258, 11.709], [4.087, 2.084, 9.766], [6.715, 8.177, 13.709], [4.367, 3.67, 6.064], [5.279, 9.121, 11.234], [8.848, 9.057, 10.877], [10.308, 4.992, 11.171], [8.691, 5.076, 11.004], [6.686, 6.663, 14.4], [2.022, 5.938, 5.896], [6.277, 7.185, 7.913], [6.417, 10.048, 10.601], [3.202, 4.806, 5.929], [3.911, 0.792, 6.599], [8.727, 9.536, 7.11], [6.538, 2.681, 9.374], [3.847, 7.892, 7.665], [9.069, 7.884, 12.001], [3.892, 2.138, 5.641], [4.679, 3.568, 7.653], [0.535, 7.675, 7.999], [0.061, 2.708, 6.19], [7.946, 3.732, 11.543], [7.195, 4.681, 5.691], [7.486, 8.92, 6.279], [1.434, 8.998, 8.243], [0.747, 5.16, 5.179], [0.089, 7.541, 12.228], [3.81, 9.864, 5.818], [0.225, 7.023, 9.466], [8.205, 1.22, 10.774], [5.8, 8.119, 12.387], [3.168, 1.763, 12.1], [7.202, 4.192, 7.229], [10.064, 4.243, 5.84], [8.224, 6.503, 11.61], [3.248, 5.299, 10.357], [5.148, 2.332, 8.581], [7.341, 6.294, 5.63], [0.371, 0.977, 8.445], [4.278, 2.611, 11.294], [2.059, 0.102, 10.22], [2.702, 7.331, 5.306], [9.688, 4.899, 7.292], [8.979, 2.593, 8.266], [5.714, 4.137, 5.213], [1.877, 4.873, 9.59], [3.952, 4.193, 11.291], [8.3, 5.048, 9.441], [9.943, 1.676, 7.314], [9.411, 6.02, 15.284], [5.21, 1.019, 7.595], [3.995, 9.855, 11.838], [9.704, 0.296, 24.912], [5.98, 2.483, 16.848], [2.121, 6.086, 17.685], [0.955, 2.69, 22.896], [2.707, 4.107, 23.378], [0.955, 1.444, 24.484], [7.961, 6.689, 24.487], [9.954, 5.024, 19.34], [6.207, 4.108, 23.377], [7.941, 2.515, 20.81], [1.187, 9.146, 19.115], [3.959, 2.124, 17.444], [7.3, 4.746, 16.762], [2.825, -0.16, 19.314], [4.239, 3.617, 18.945], [7.966, 7.938, 22.905], [-0.109, 4.445, 17.278], [0.956, 5.217, 23.097], [9.708, 9.353, 23.39], [0.958, 7.939, 22.904], [0.631, 2.14, 20.77], [6.445, 6.801, 20.816], [9.711, 7.985, 24.867], [2.706, 7.987, 24.86], [7.956, 1.442, 24.482], [2.704, 2.74, 24.852], [4.566, 9.172, 19.407], [0.565, 2.386, 17.447], [9.705, 2.738, 24.858], [4.456, -0.031, 23.094], [9.655, 8.83, 21.29], [2.406, 1.108, 20.817], [6.119, -0.439, 17.348], [1.003, 3.631, 19.313], [4.626, 7.818, 20.853], [2.722, 4.874, 19.418], [4.458, 5.221, 23.089], [8.887, 2.295, 16.554], [6.204, 2.738, 24.848], [6.341, 9.208, 21.283], [2.704, 9.355, 23.386], [6.243, -0.109, 19.465], [2.711, 5.544, 24.906], [6.194, 3.776, 21.242], [7.958, -0.035, 23.098], [9.692, 3.88, 21.158], [3.734, 6.395, 20.016], [2.724, 8.866, 21.228], [2.706, 0.299, 24.908], [2.352, 6.388, 11.302], [0.954, -0.033, 23.099], [4.454, 2.695, 22.894], [6.206, 9.356, 23.386], [2.91, 3.89, 21.219], [6.208, 5.545, 24.905], [4.623, 1.181, 19.21], [7.962, 2.69, 22.896], [7.959, 5.218, 23.094], [0.941, 7.992, 20.734], [4.608, 2.622, 20.781], [4.455, 1.445, 24.478], [4.459, 6.691, 24.484], [9.707, 5.543, 24.91], [9.708, 4.105, 23.382], [2.551, 3.624, 16.864], [0.958, 6.69, 24.488], [6.3, 1.268, 21.006], [6.209, 7.987, 24.858], [1.039, 6.097, 20.193], [4.457, 7.943, 22.902], [6.204, 0.298, 24.906], [2.163, 0.667, 14.763], [2.227, 1.543, 18.269], [3.436, 9.552, 14.873], [7.91, 7.888, 20.83], [9.821, 9.48, 17.549], [8.258, 8.459, 13.333], [7.866, 8.924, 19.328], [10.259, 1.43, 18.881], [8.169, 3.885, 19.052], [1.99, 7.69, 13.564], [7.498, 1.522, 18.803], [7.812, 7.671, 16.788], [3.946, 4.406, 14.112], [7.769, 6.239, 15.841], [10.023, 6.778, 18.02], [0.677, 6.248, 16.677], [3.606, -0.069, 17.193], [4.846, 9.342, 16.215], [0.808, 7.859, 15.907], [3.578, 1.977, 15.376], [2.591, 3.787, 14.962], [1.513, 2.653, 14.084], [9.447, 1.285, 21.266], [4.64, 7.726, 16.706], [7.573, 2.893, 17.537], [0.757, 0.771, 16.108], [1.538, 5.334, 15.1], [8.928, 6.506, 20.379], [6.123, 9.236, 14.761]]}, "run_times": ["melt and quench of 2 cells with the learned potential PET-MAD, 64 runs (172 atoms): 2,326 to 5,954 s each on 4 vCPUs (AMD EPYC, Intel Xeon).", "r²SCAN relaxation, 128 runs (172 atoms): 147 to 1,812 s each on 16 vCPUs (AMD EPYC, Intel Xeon).", "HSE06 single point, 4 runs (172 atoms): 486 to 867 s each on 16 vCPUs (AMD EPYC, Intel Xeon)."]}